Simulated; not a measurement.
{"formula": "Ca2Au6Ge3", "space_group": "P-62m", "property": "Mössbauer parameters", "of": {"nucleus": "197Au"}, "method": {"name": "r²SCAN", "program": "our DFT code", "known_error": "Those of linear gold(I) were 11 to 38% too small, and those of square-planar gold(III) up to 1.9 mm/s off, most of all where the measured one is near zero."}, "notes": ["Spin–orbit coupling is left out, which can move the gradients at and beside Au. In our tests it moved some heavy elements' by next to nothing, and Bi's in Bi₂Se₃ by over half.", "The line was fitted to shifts from −1.47 to +2.45 mm/s, so one outside that range may be further off."], "caution": "Some of these results are doubtful; see the notes after them.", "structure": {"cell": {"a": 7.697, "c": 4.44}, "sites": [["Ca", "2c", "1/3", "2/3", 0], ["Au", "3f", 0.2122, 0, 0], ["Au", "3g", 0.6867, 0, 0.5], ["Ge", "3g", 0.3643, 0, 0.5]], "relaxed_in": "r²SCAN", "starting_structure": "a calculated one from the Alexandria database"}, "values": {"sites": {"Au1": {"isomer_shift_mm_per_s": null, "quadrupole_splitting_mm_per_s": 1.31, "Vzz_1e21_V_per_m2": 12.3, "asymmetry": 0.07, "Vzz_axis": "at right angles to c"}, "Au2": {"isomer_shift_mm_per_s": null, "quadrupole_splitting_mm_per_s": 1.48, "Vzz_1e21_V_per_m2": 13.0, "asymmetry": 0.7, "Vzz_axis": "along c"}}}, "ground_state": {"method": "r²SCAN", "program": "our DFT code", "energy_above_hull_meV_per_atom": 26, "magnetic_order": "none"}, "repeats": [{"of": "a Mössbauer calculation", "report": ["Where the record gives no value, any figure that this repeat has for it isn't a value either.", "Mössbauer parameters of ¹⁹⁷Au, by VASP in r²SCAN, for the crystal at rest and without moments. Every atom is held where it was in our DFT code's calculation of the quadrupole splitting.", "Au1: quadrupole splitting +1.72 mm/s, from Vzz = +16.0 at right angles to c and η = 0.28 (a coarser mesh of k-points changes it by 0.11 mm/s).", "Au2: quadrupole splitting +1.96 mm/s, from Vzz = +17.5 along c and η = 0.60.", "The isomer shift isn't repeated, since VASP gives no density at a nucleus.", "Vzz is in 10²¹ V/m², and the splitting is for Q = +547 mb.", "Spin–orbit coupling is left out, which can move the gradients at and beside Au.", "The number of sites follows from the structure, which the repeat holds, so it isn't checked.", "In our repeats of about 150 crystals, VASP's gradients of over 10²¹ V/m² at Os to Hg differed in size from those of our DFT code by a median 19%, and were the larger four times in five."]}], "notes_on_the_results": {"notes": ["The parameters are for atoms at rest. Velocities are for the γ ray of 77.3 keV. The splitting has the sign of eQVzz, for the ground level's tabulated quadrupole moment Q of +547 mb (Stone, IAEA, INDC(NDS)-0833, 2021). A site's number counts its element's sites in the structure's order.", "At Au1 the isomer shift comes out as +2.96 mm/s.", "At Au1, a coarser mesh of k-points changes the quadrupole splitting by 0.12 mm/s.", "At Au2 the isomer shift comes out as +2.48 mm/s.", "At Au2, a coarser mesh of k-points changes the quadrupole splitting by 0.08 mm/s.", "By Löwdin's projections in our DFT code, Au1's d orbitals hold 9.66 electrons, and dxy + dx²−y² − (dxz + dyz)/2 − dz² is −0.08, with z along the axis of Vzz; Au2's d orbitals hold 9.64 electrons, and dxy + dx²−y² − (dxz + dyz)/2 − dz² is −0.09, with z along the axis of Vzz. These counts move charge from anions to cations, so they compare only between sites with like neighbours, and to about 0.03 electron. A positive imbalance makes Vzz more positive, but uneven p orbitals, which aren't counted, often outweigh it.", "The isomer shift is against a source in Pt, from the density at the nucleus by a straight line that is fitted to the measured shifts of 12 sites. It misses those by nearly a fifth of their range, so the shift isn't given as a value."]}, "run_times": {"this_property": ["Our DFT code, r²SCAN single point with electric field gradients (11 atoms, 1,134 k-points): 65 s on 4 vCPUs (Intel Xeon).", "Our DFT code, r²SCAN single point with electric field gradients on a coarser k-mesh as a check (11 atoms, 539 k-points): 56 s on 4 vCPUs (Intel Xeon).", "Our DFT code, r²SCAN single point (11 atoms, 539 k-points): 51 s on 4 vCPUs (AMD EPYC).", "Together these used 11 vCPU-minutes."]}}